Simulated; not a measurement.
{"formula": "SnGe4O9", "space_group": "C2", "property": "relaxed structure and formation energy", "method": {"name": "r²SCAN", "program": "dft", "known_error": "On oxides and halides in our tests, it missed measured formation enthalpies by 0.07 eV per atom and volumes by 1% on average. Its competing phases and elements may have used one too. Put on one zero, their energies agreed within 0.13 meV per atom in nine of ten, but about one magnetic run in fifty ended in another state."}, "notes": ["A learned potential took the relaxation's first steps, and DFT finished it. No distortion of lower symmetry was looked for, except any that an order of spins or orbitals brings, so the crystal may be unstable against one.", "The values with spin–orbit coupling rest on a further run, with no atom moved. All the others leave it out.", "The hull is built from a list of measured and predicted phases of these elements, in the same method. Most of those were relaxed by a learned potential and then loosely by DFT, which in a few left the potential's cell as it was.", "A label such as Ge1 counts that element's sites, in the structure's order.", "The formation energy is relative to grey Sn, diamond Ge and O₂ molecules.", "Our list of phases has no other structure of this formula, so none was compared.", "The gap in r²SCAN is typically 20 to 30% too narrow, by our tests."], "caution": "Some of these results are doubtful; see the notes after them.", "structure": {"cell": {"a": 7.385, "b": 11.504, "c": 4.645, "beta": 114.76}, "sites": [["Sn", "2a", 0, 0, 0], ["Ge", "2a", 0, 0.708, 0], ["Ge", "2b", 0, 0.5318, 0.5], ["Ge", "4c", 0.2198, 0.3108, 0.3185], ["O", "2a", 0, 0.2709, 0], ["O", "4c", 0.1059, 0.8385, 0.8445], ["O", "4c", 0.1307, 0.5981, 0.8642], ["O", "4c", 0.1983, 0.4434, 0.4966], ["O", "4c", 0.22, 0.7045, 0.3933]], "relaxed_in": "r²SCAN", "before_relaxation": {"source": "a calculated one from the Open Quantum Materials Database", "space_group": "C2", "cell": {"a": 7.319, "b": 11.397, "c": 4.675, "beta": 115.1}, "sites": [["Sn", "2a", 0, 0, 0], ["Ge", "2a", 0, 0.6974, 0], ["Ge", "2b", 0, 0.5219, 0.5], ["Ge", "4c", 0.2215, 0.2983, 0.3197], ["O", "2a", 0, 0.2524, 0], ["O", "4c", 0.1037, 0.8282, 0.8428], ["O", "4c", 0.138, 0.585, 0.8717], ["O", "4c", 0.2016, 0.4333, 0.4948], ["O", "4c", 0.2242, 0.6878, 0.3977]]}}, "values": {"formation_energy_eV_per_atom": -1.691, "energy_above_hull_meV_per_atom": 73, "cohesive_energy_eV_per_atom": 4.86, "band_gap_eV": 3.84, "gap_is_direct": false, "least_direct_gap_eV": 3.99, "density_g_per_cm3": 5.13, "volume_Å3_per_atom": 12.8, "magnetic_order": "none", "formation_energy_with_spin_orbit_eV_per_atom": -1.688, "band_gap_with_spin_orbit_eV": 3.81, "least_direct_gap_with_spin_orbit_eV": 3.97, "dimensions_of_bonding": 3, "is_polar": true, "nearest_neighbours_Å": {"Ge–O": 1.73, "Sn–O": 2.25}, "neighbours": {"Sn": "6 O (2 at 2.25, 2 at 2.55 and 2 at 2.77 Å, the nearest two 69° apart) [1 more O at 3.12 Å]", "Ge1": "6 O (2 at 1.85, 2 at 1.87 and 2 at 1.96 Å) [GeO₆ octahedron, angles 80 to 94°]", "Ge2 and Ge3": "4 O at 1.73 to 1.79 Å [GeO₄ tetrahedron, angles 98 to 128°]", "O1 and O5": "2 Ge at 1.73 to 1.87 Å (125 to 149° apart)", "O2": "2 Ge at 1.77 and 1.96 Å (119° apart) and 1 Sn at 2.25 Å", "O3 and O4": "2 Ge at 1.73 to 1.85 Å (118 to 137° apart) and 1 Sn at 2.55 to 2.77 Å"}, "shortest_distances_of_other_pairs_Å": {"Ge–Ge": 3.08, "Sn–Ge": 3.36}, "lowest_mixture_of_other_formulas": [{"formula": "GeO2", "space_group": "P4_2/mnm", "share_of_atoms": 0.75, "formation_energy_eV_per_atom": -1.818, "structure_is_from": "the Materials Project"}, {"formula": "SnO2", "space_group": "P4_2/mnm", "share_of_atoms": 0.214, "formation_energy_eV_per_atom": -1.869, "structure_is_from": "the Materials Project"}, {"formula": "Ge", "share_of_atoms": 0.036}], "energy_above_that_mixture_meV_per_atom": 73}, "notes_on_the_results": {"notes": ["In a separate calculation of its elastic constants at 0 K, a strain lowered the structure's energy, so it came out mechanically unstable. These values are for it undistorted.", "The relaxed crystal is itself among the listed phases, one built by analogy.", "No moments survive from a start with parallel spins.", "The band gap is indirect, from a point near k = (0.43, 0, 0.22) to a point near k = (0.21, 0.02, 0.01). The least direct gap lies at the zone-boundary point k = (0, 0, 0.5). Here k is in the reciprocal axes of the conventional cell."]}, "run_times": {"relaxation_and_ground_state": ["The learned potential PET-MAD, first guess at the structure, which DFT may not use (14 atoms): 12 s on 4 vCPUs (Intel Xeon).", "r²SCAN single point, 3 runs (14 atoms): from 11 s (45 k-points) to 20 s (54 k-points, spin-polarised) on 4 vCPUs (AMD EPYC), summing to 49 s.", "r²SCAN relaxation (14 atoms, 54 k-points, 5 steps): 8 s on 16 vCPUs (AMD EPYC).", "r²SCAN single point with band energies, 2 runs (14 atoms, 54 k-points): 5 s (bands at 78 k-points) and 10 s (bands at 120 k-points) on 16 vCPUs (AMD EPYC).", "r²SCAN single point with band energies (14 atoms, 54 k-points, bands at 54 k-points): 18 s on 4 vCPUs (AMD EPYC).", "r²SCAN+SOC single point with band energies (14 atoms, 45 k-points, bands at 13 k-points): 15 s on 16 vCPUs (AMD EPYC).", "Together these used 15 vCPU-minutes."]}}